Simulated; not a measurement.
{"formula": "Ti4TaC4", "space_group": "I4/m", "property": "surface energy and work function", "of": {"face": "(1 1 0)", "terminations": ["Ta, with TiC at 0.99 Å beneath it as cut", "TiC, with C at 0.95 Å beneath it as cut"]}, "method": {"name": "r²SCAN on a slab", "program": "dft", "known_error": "In our r²SCAN tests, work functions were 0.2 eV too low on average and up to 0.7 (37 faces of 16 crystals), and five elements' mean surface energies within 21% of measurement; compounds' are untested."}, "notes": ["The surface stress is rough: in our test on one face of a metal, it went from 0.8 to 1.9 N/m with the mesh and the thickness.", "The cut breaks 28.5 Ti–Ta (2.98 to 3.16 Å), 19.0 Ti–Ti (3.02 to 3.26 Å), 9.5 Ta–C (2.17 Å) and 9.5 Ti–C (2.16 Å) bonds per nm², for the two new faces together.", "The slab's two sides differ, so its energy and stress are their means, and any pair of numbers is in the order of the terminations.", "The slab is bare and stoichiometric. A learned potential (PET-OMat) chose its cut and starting positions, from which r²SCAN relaxed it, with its middle held. A reconstruction may have been missed, and no other thickness was tried.", "The values leave out spin–orbit coupling."], "structure": {"cell": {"a": 6.916, "c": 4.305}, "sites": [["Ti", "8h", 0.1852, 0.3892, 0], ["Ta", "2a", 0, 0, 0], ["C", "8h", 0.0985, 0.7017, 0]], "relaxed_in": "r²SCAN", "starting_structure": "a calculated one from the Alexandria database", "slab": {"atoms": 27, "thickness_A": 14.7, "surface_cell": {"a": 4.3, "b": 5.34, "gamma": 66.2}}}, "values": {"mean_surface_energy_J_per_m2": 3.02, "work_function_eV": [3.0, 3.88], "mean_tensile_surface_stress_averaged_over_directions_N_per_m": 1.3, "outer_atoms_move_out_from_slab_middle_A": [{"Ta": -0.16}, {"Ti": -0.1, "C": -0.06}]}, "ground_state": {"method": "r²SCAN", "program": "dft", "energy_above_hull_meV_per_atom": 55, "magnetic_order": "none"}, "notes_on_the_results": {"notes": ["Another cut of this face gives 3.07 J/m²."]}, "run_times": {"this_property": ["The learned potential PET-OMat, first guess at the structure, which DFT may not use (9 atoms): 14 s on 4 vCPUs (Intel Xeon).", "The learned potential PET-OMat, screening and relaxations of candidate slabs, 3 runs (at most 112 atoms): from 35 s (1 face) to 2.2 min (14 faces) on 16 vCPUs, summing to 3.8 min.", "r²SCAN relaxation in a fixed cell (45 atoms, 36 k-points, cell with vacuum, 6 steps): 54 s on 4 vCPUs (AMD EPYC).", "r²SCAN relaxation in a fixed cell, 3 runs (cell with vacuum): from 35 s (27 atoms, 49 k-points, 6 steps) to 66 s (54 atoms, 36 k-points, 7 steps) on 16 vCPUs, summing to 2.5 min.", "r²SCAN single point, 3 runs: from 31 s (45 atoms, 64 k-points, cell with vacuum) to 59 s (54 atoms, 78 k-points, cell with vacuum) on 16 vCPUs (AMD EPYC), summing to 2.3 min.", "r²SCAN single point, 5 runs: from 2.0 min (9 atoms, 2,178 k-points) to 4.6 min (9 atoms, 1,984 k-points) on 4 vCPUs (Intel Xeon), summing to 16 min.", "Together these used 3.5 vCPU-hours.", "These runs were for 4 cuts of its faces together."]}}